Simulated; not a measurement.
{"formula": "CsEuZnS3", "space_group": "Cmcm", "property": "band gap", "method": {"name": "HSE06, without phonons or spin–orbit coupling", "program": "dft", "known_error": "We have no test on trivalent europium, whose empty 4f level may set the gap, and in our tests on three chalcogenides of divalent europium, whose gaps start from 4f levels, HSE06 was 1 to 1.5 eV narrower than the measured gap."}, "notes": ["The least direct gap is taken within one spin.", "HSE06's band edges were sought on its k-mesh, at points where the ground state's bands lie at or near their edges, and where its own levels pointed to a narrower gap. So a place that symmetry doesn't fix is usually taken from those bands, and is only rough.", "HSE06 with spin–orbit coupling isn't set up here for magnets.", "Spin–orbit coupling, which is left out, splits a partly filled f shell, and may change this gap markedly.", "Coordinates of k are in the reciprocal axes of the conventional cell.", "The remaining notes are on the crystal's structure and ground state.", "r²SCAN can make the volume of a compound of divalent Eu 5% too small. It also binds trivalent Eu too weakly, by about 0.6 eV for each Eu atom beyond its usual error, in our test against measurement."], "caution": "The crystal's structure or ground state is in some doubt; see the notes after the results.", "values": {"band_gap_eV": 1.05, "gap_type": "indirect", "valence_top_at": "Γ", "conduction_bottom_at": "near k = (0.44, 0, 0)", "least_direct_gap_eV": 1.37, "least_direct_gap_at": "Γ", "band_gap_with_spin_orbit_eV": null}, "structure": {"cell": {"a": 4.071, "b": 15.089, "c": 10.831}, "sites": [["Cs", "4c", 0, 0.2618, 0.25], ["Eu", "4a", 0, 0, 0], ["Zn", "4c", 0, 0.54, 0.25], ["S", "4c", 0, 0.9505, 0.25], ["S", "8f", 0, 0.3829, 0.5662]], "relaxed_in": "r²SCAN+rVV10", "starting_structure": "a calculated one from the Alexandria database"}, "ground_state": {"method": "r²SCAN+rVV10", "program": "dft", "energy_above_hull_meV_per_atom": 25, "band_gap_eV": 0.0, "magnetic_order": "ferromagnetic", "kind_of_order_is_decided_in_this_method": false}, "notes_on_the_results": {"notes": ["Both edges belong to the majority spin.", "The structure was relaxed as a metal's, since r²SCAN+rVV10 leaves it no gap.", "The remaining notes are on the crystal's structure and ground state.", "Its Eu has a moment of about 6 μB, which marks it as trivalent, or nearly so. The real trivalent ion has no moment in its ground state, since its orbital moment, which is left out here, cancels its spin. r²SCAN+rVV10 also puts its one empty majority-spin 4f level at or just above the Fermi level, which closes any real gap or makes it far too narrow.", "The magnetic order is undecided, since the lowest states are too close to rank with confidence.", "r²SCAN puts europium's filled 4f states too high, which often closes a gap, and then makes its magnetic order unreliable. In that functional the crystal's electrons nearly fill whole bands, so the real one may well be a semiconductor.", "r²SCAN+rVV10 can choose the wrong magnetic order in a metal."]}, "run_times": {"this_property": ["HSE06 single point with band energies (12 atoms, 81 k-points, bands at 6 k-points, spin-polarised): 2.2 min on 16 vCPUs (Intel Xeon)."]}}